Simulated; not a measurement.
{"formula": "CuMg30VO32", "space_group": "Pmmm", "property": "refractive index and optical absorption", "method": {"name": "r²SCAN+U by independent particles, moved to HSE06's gap, without excitons, local fields, phonons or spin–orbit coupling", "program": "dft", "known_error": "We have no test on magnets, and in our tests on 54 other crystals with direct gaps over 1.2 eV, it missed the refractive index measured below the gap by 3% on average."}, "notes": ["HSE06 can hold up moments and open a false gap in a compound that is really a metal, as many with one d electron or a mixed valence are.", "The onsets share the error of HSE06's gap. In our tests on seven magnetic oxides of Ti or V, HSE06's gap was 0.9 to 2.2 eV wider than the measured one.", "Coordinates of k are in the reciprocal axes of the conventional cell.", "The remaining notes are on the crystal's structure and ground state.", "r²SCAN binds monovalent Cu in oxides too weakly against divalent Cu and the metal, by about 0.1 eV for each Cu atom in our test against measurement. So it makes Cu₂O unstable against CuO and Cu, though the real one is stable.", "In our tests on oxides, the gap in r²SCAN with a U missed measured ones by 0.5 eV on average, and was about as often too wide as too narrow.", "r²SCAN+U can choose the wrong magnetic order, or give one to a crystal that really has none.", "With a U, an order of the d orbitals can distort a crystal far more than it really does."], "caution": "Some of these results are doubtful; see the notes after them.", "structure": {"cell": {"a": 8.412, "b": 8.428, "c": 8.436}, "sites": [["Cu", "1a", 0, 0, 0], ["Mg", "1b", 0.5, 0, 0], ["Mg", "1d", 0.5, 0, 0.5], ["Mg", "1e", 0, 0.5, 0], ["Mg", "1f", 0.5, 0.5, 0], ["Mg", "1g", 0, 0.5, 0.5], ["Mg", "1h", 0.5, 0.5, 0.5], ["Mg", "4u", 0, 0.2502, 0.2461], ["Mg", "4v", 0.5, 0.25, 0.249], ["Mg", "4w", 0.2501, 0, 0.2447], ["Mg", "4x", 0.2498, 0.5, 0.2488], ["Mg", "4y", 0.2481, 0.2484, 0], ["Mg", "4z", 0.2503, 0.2518, 0.5], ["V", "1c", 0, 0, 0.5], ["O", "2i", 0.261, 0, 0], ["O", "2j", 0.2444, 0, 0.5], ["O", "2k", 0.2515, 0.5, 0], ["O", "2l", 0.2502, 0.5, 0.5], ["O", "2m", 0, 0.2608, 0], ["O", "2n", 0, 0.2501, 0.5], ["O", "2o", 0.5, 0.2512, 0], ["O", "2p", 0.5, 0.2489, 0.5], ["O", "2q", 0, 0, 0.2676], ["O", "2r", 0, 0.5, 0.2524], ["O", "2s", 0.5, 0, 0.2536], ["O", "2t", 0.5, 0.5, 0.2512], ["O", "8A", 0.2494, 0.249, 0.2505]], "relaxed_in": "r²SCAN+U (U = 1 eV on V)", "starting_structure": "a calculated one from the Materials Project"}, "values": {"refractive_index_at_long_wavelengths": 1.7, "electronic_permittivity": 2.91, "refractive_index_at_589_nm": 1.76, "refractive_index_at_589_nm_by_polarisation": {"along a": 1.8, "along b": 1.69, "along c": 1.79}, "birefringence_at_long_wavelengths": 0.062, "birefringence_at_589_nm": 0.104, "abbe_number": null, "onset_of_direct_absorption_at_1_per_μm_eV": 2.15, "onset_above_band_gap_eV": 0.01, "onset_of_direct_absorption_at_10_per_μm_eV": 3.23, "direct_absorption_at_589_nm_per_μm": 0, "efficiency_of_an_ideal_solar_cell_0.5_μm_thick_by_direct_absorption_percent": 3.5}, "ground_state": {"method": "r²SCAN+U", "program": "dft", "energy_above_hull_meV_per_atom": 30, "magnetic_order": "ferromagnetic", "kind_of_order_is_decided_in_this_method": false}, "notes_on_the_results": {"notes": ["Every transition is moved up by 1.92 eV, which makes the least direct gap 2.13 eV, as in HSE06. That is also its band gap. The calculated cell is nearly 32 copies of a smaller one, whose bands it folds together, so the least direct gap here may be an indirect gap of that smaller cell.", "The transition across r²SCAN+U's least direct gap, at the zone-boundary point k = (0.5, 0.5, 0.5) in this cell's folded zone, is forbidden or nearly so: its Kane energy 2|p|²/m is under 0.01 eV. No transition at that point up to 3.0 eV higher has a mean Kane energy of 1 eV.", "Some polarisation reaches 1 per μm at 2.13 eV, but from 2.23 to 3.17 eV none does, and only at 5.86 eV do they all. By axis, it is first reached at 2.13 eV along a, 5.86 eV along b and 2.19 eV along c. In between, the strongest absorption falls back to 0.00 per μm, at 2.91 eV.", "Up to 9 eV, the mean ε₂, smoothed by 0.1 eV, has peaks of 0.43 at 3.3 eV, 0.57 at 4.4 eV, 0.21 at 5.2 eV and 0.36 at 5.7 eV.", "The mean index rises by 0.0040 from 656 to 486 nm, for an Abbe number of 191.9, which doesn't count, since the crystal absorbs at or near those wavelengths.", "Sunlight (AM1.5G) offers 11.8 mA/cm² above the band gap of 2.13 eV, of which a film 500 nm thick on a mirror, with no reflection at its front, absorbs 2.1. With only the radiative loss of a perfect absorber with that gap, a film's efficiency would be 3.5%. That is as uncertain as the absorption near the edge.", "The shift exceeds the gap that it corrects, so the strength of the absorption near the edge is uncertain. Where that absorption is strong, the index is uncertain too, even at long wavelengths. In a magnet one shift for all transitions is crude, and those within an ion's own shell, which colour many such crystals, are missing.", "A weaker band lies below the main absorption, and the onset at 1 per μm may be either's.", "The remaining notes are on the crystal's structure and ground state.", "The crystal's structure is within 0.1 Å of space group P4/mmm.", "The crystal's relaxation began in space group P4/mmm with 64 atoms in the primitive cell, and didn't keep that symmetry.", "The magnetic order is undecided, since the lowest states are too close to rank with confidence. The spins lie 8.4 Å or more apart and hardly couple, so they would be paramagnetic at all but the lowest temperatures."]}, "run_times": {"this_property": ["HSE06 single point with band energies (64 atoms, 8 k-points, bands at 4 k-points, spin-polarised): 52 s on 32 vCPUs (Intel Xeon).", "r²SCAN+U single point with independent-particle optics (64 atoms, 96 k-points, 48-point k-mesh for the optics, 417 bands, k·p interpolation between the k-points, spin-polarised): 5.2 min on 16 vCPUs (Intel Xeon).", "r²SCAN+U single point with independent-particle optics (64 atoms, 96 k-points, 1 k-point for the optics, 75 empty bands, spin-polarised): 1.8 min on 16 vCPUs (AMD EPYC).", "Together these used 2.3 vCPU-hours."]}}